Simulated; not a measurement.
{"formula": "SrPdBi", "space_group": "Pnma", "property": "relaxed structure and formation energy", "method": {"name": "r²SCAN+rVV10", "program": "our DFT code"}, "notes": ["A learned potential took the relaxation's first steps, and DFT finished it. No distortion of lower symmetry was looked for, except any that an order of spins or orbitals brings, so the crystal may be unstable against one.", "The values with spin–orbit coupling rest on a further run, with no atom moved. All the others leave it out. In our tests on six compounds, our DFT code and VASP differed by 0.01 eV per atom on average in the coupling's effect on the formation energy.", "The hull is built from a list of measured and predicted phases of these elements, in the same method. Most of those were relaxed by a learned potential and then loosely by DFT, which in a few left the potential's cell as it was.", "In our tests the cohesive energies of 22 transition metals missed by 0.4 eV per atom on average, and a compound carries its elements' errors in proportion.", "Without spin–orbit coupling, which lowers free atoms of Tl, Pb, Bi and Po, the cohesive energy is too high.", "The states at the Fermi level are averaged over about 0.1 eV.", "The formation energy is relative to fcc Sr (ferromagnetic in r²SCAN+rVV10, unlike the real metal; the moments lower that metal by about 8 meV per Sr atom), fcc Pd (ferromagnetic in r²SCAN+rVV10, unlike the real metal; the moments lower that metal by about 10 meV per Pd atom) and rhombohedral Bi."], "caution": "Some of these results are doubtful; see the notes after them.", "structure": {"cell": {"a": 7.855, "b": 4.838, "c": 8.201}, "sites": [["Sr", "4c", 0.0098, 0.25, 0.1997], ["Pd", "4c", 0.3126, 0.25, 0.9181], ["Bi", "4c", 0.19, 0.25, 0.5915]], "relaxed_in": "r²SCAN+rVV10", "before_relaxation": {"source": "a calculated one from the Open Quantum Materials Database", "space_group": "Pnma", "cell": {"a": 7.917, "b": 4.887, "c": 8.333}, "sites": [["Sr", "4c", 0.01, 0.25, 0.2], ["Pd", "4c", 0.3083, 0.25, 0.9163], ["Bi", "4c", 0.1878, 0.25, 0.5898]]}}, "values": {"formation_energy_eV_per_atom": -0.833, "energy_above_hull_meV_per_atom": 0, "cohesive_energy_eV_per_atom": 3.81, "band_gap_eV": 0.0, "states_at_fermi_level_per_eV_per_atom": 0.56, "unenhanced_sommerfeld_coefficient_mJ_per_K2_per_mol_of_atoms": 1.32, "density_g_per_cm3": 8.59, "volume_Å3_per_atom": 25.97, "magnetic_order": "none", "formation_energy_with_spin_orbit_eV_per_atom": -0.813, "band_gap_with_spin_orbit_eV": 0.0, "states_at_fermi_level_with_spin_orbit_per_eV_per_atom": 0.56, "dimensions_of_bonding": 3, "is_polar": false, "nearest_neighbours_Å": {"Pd–Bi": 2.81, "Sr–Pd": 3.32}, "neighbours": {"Sr": "6 Pd (3 at 3.32, 1 at 3.50 and 2 at 3.63 Å), 6 Bi at 3.35 to 3.51 Å and 4 Sr (2 at 4.01 and 2 at 4.08 Å)", "Pd": "4 Bi (2 at 2.81, 1 at 2.85 and 1 at 2.96 Å) and 6 Sr (3 at 3.32, 1 at 3.50 and 2 at 3.63 Å)", "Bi": "4 Pd (2 at 2.81, 1 at 2.85 and 1 at 2.96 Å) and 6 Sr at 3.35 to 3.51 Å"}, "lowest_mixture_of_other_formulas": [{"formula": "Sr3Pd2Bi3", "space_group": "Cmcm", "share_of_atoms": 0.667, "formation_energy_eV_per_atom": -0.873, "structure_is_from": "Alexandria"}, {"formula": "SrPd2Bi", "space_group": "Pna2_1", "share_of_atoms": 0.333, "formation_energy_eV_per_atom": -0.677, "structure_is_by_analogy": true}], "energy_above_that_mixture_meV_per_atom": -25}, "notes_on_the_results": {"notes": ["Learned potentials relaxed some other structures of this formula and put them higher, and DFT didn't calculate them, so one may still be lower. The nearest is in space group P6_3/mmc, and is estimated to lie about 45 meV per atom higher.", "The relaxed crystal is itself among the listed phases, one built by analogy with a form of CaPdBi.", "No lower state came from starting with parallel or opposed spins."], "on_the_method": {"known_error": "On compounds with a large volume per atom in our tests, it missed measured formation enthalpies by 0.06 eV per atom and volumes by 1.7% on average. Its competing phases and elements may have used any of our builds. Put on one zero, their energies agreed within 0.13 meV per atom in nine of ten, but about one magnetic run in fifty ended in another state."}}, "run_times": {"relaxation_and_ground_state": ["The learned potential PET-MAD, first guess at the structure, which DFT may not use (12 atoms): 11 s on 4 vCPUs (Intel Xeon).", "Our DFT code, r²SCAN+rVV10 single point, 3 runs (12 atoms): from 16 s (108 k-points, light settings) to 23 s (45 k-points, spin-polarised) on 4 vCPUs (AMD EPYC), summing to 55 s.", "Our DFT code, r²SCAN+rVV10 single point, 9 runs: from 8 s (12 atoms, 108 k-points, spin-polarised, light settings) to 21 s (24 atoms, 54 k-points, spin-polarised, light settings) on 16 vCPUs (AMD EPYC), summing to 2.1 min.", "Our DFT code, r²SCAN+rVV10 relaxation (12 atoms, 128 k-points, 5 steps): 13 s on 16 vCPUs (AMD EPYC).", "Our DFT code, r²SCAN+rVV10 single point with band energies (12 atoms, 144 k-points, bands at 145 k-points): 22 s on 16 vCPUs (AMD EPYC).", "Our DFT code, r²SCAN+rVV10 single point with density of states (12 atoms, 72 k-points, 576-point k-mesh for the density of states): 17 s on 16 vCPUs (AMD EPYC).", "Our DFT code, r²SCAN+rVV10+SOC single point with density of states (12 atoms, 72 k-points, 576-point k-mesh for the density of states): 43 s on 16 vCPUs (AMD EPYC).", "Together these used 64 vCPU-minutes."]}}